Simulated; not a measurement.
{"series": "dissociative adsorption, as the site changes (reaction: GeH₄(g) → GeH₃* + H*; crystal: 4H-SiC; face: (0001) with bilayer steps; cover of the other sites: H)", "what_changes": "the site", "about": "These values are gathered from the members' own records, and the series may have further members that aren't given here. A pair of members is compared in the methods that have both. The methods disagree on it if two put it in opposite orders, each by more than any stated margin, and it's otherwise too close to tell if one is within that margin. Signs are counted likewise. A percentage is null where the mean size is within the margin. Agreement between methods doesn't show that they're right.", "quantities": [{"quantity": "the barrier from the lowest earlier minimum on the surface to the saddle, in eV", "methods_and_checks": ["Plane-wave PAW DFT on slabs in the DFT code, with no zero-point terms. A learned potential proposed the structures, r²SCAN+rVV10 converged them, and any other method is a single point on those. This sort of step missed our check against measurements. Against 3 measured activation energies of hydrides' and HCl's sticking on Si(001) and Ge(001), with zero-point terms added and the lowest of our mechanisms for each, r²SCAN+rVV10 was off by 0.33 eV on average (98% of their mean size), and too low in each. On the same structures the error was 0.26 eV (77%) in HSE06-D3(BJ), 0.21 eV (62%) in rev-vdW-DF2, 0.19 eV (57%) in RPBE. An apparent activation energy of sticking is only a rough measure of the saddle's energy from the gas. RPBE has no dispersion term, so can put a state that dispersion binds, as it does a large adsorbed molecule, far too high. The methods' agreement is therefore also counted without it."], "members": [{"member": "at an atom of a step's edge and a top atom bonded to it (bare C and bare Si)", "note": "Its reaction energy is for the product in which GeH₃ goes to the Si atom and H to the C atom, and its other values are for a path on which GeH₃ goes to the C atom and H to the Si atom.", "r²SCAN+rVV10": 0.31, "HSE06-D3(BJ)": 0.23, "rev-vdW-DF2": 0.3, "RPBE": 0.39, "ωB97M-V": 0.31}, {"member": "at an atom of a step's edge and the lower terrace's nearest (bare C and bare Si)", "note": "Its own record lists a doubt. Its reaction energy is for the product in which GeH₃ goes to the Si atom and H to the C atom, and its other values are for a path on which GeH₃ goes to the C atom and H to the Si atom.", "r²SCAN+rVV10": 0.11, "HSE06-D3(BJ)": 0.07, "rev-vdW-DF2": 0.08, "RPBE": 0.28}, {"member": "at two neighbouring atoms of a step's edge (bare C and bare C)", "note": "Only a part of the step has a saddle."}], "agreement": {"margin": 0.03, "all methods but RPBE": {"on_each_member's_sign": {"agree": 2, "disagree": 0}, "on_each_pair's_order": {"agree": 1, "disagree": 0}}, "all methods": {"on_each_member's_sign": {"agree": 2, "disagree": 0}, "on_each_pair's_order": {"agree": 1, "disagree": 0}}, "HSE06-D3(BJ) against r²SCAN+rVV10": {"on_each_member's_sign": {"agree": 2, "disagree": 0}, "on_each_pair's_order": {"agree": 1, "disagree": 0}, "mean_difference": -0.06, "mean_absolute_difference_as_percent_of_the_mean_size": 28.6, "mean_absolute_difference_in_changes_between_members_as_percent_of_their_mean_size": 20.0}, "rev-vdW-DF2 against r²SCAN+rVV10": {"on_each_member's_sign": {"agree": 2, "disagree": 0}, "on_each_pair's_order": {"agree": 1, "disagree": 0}, "mean_difference": -0.02, "mean_absolute_difference_as_percent_of_the_mean_size": 9.5, "mean_absolute_difference_in_changes_between_members_as_percent_of_their_mean_size": 10.0}, "RPBE against r²SCAN+rVV10": {"on_each_member's_sign": {"agree": 2, "disagree": 0}, "on_each_pair's_order": {"agree": 1, "disagree": 0}, "mean_difference": 0.125, "mean_absolute_difference_as_percent_of_the_mean_size": 59.5, "mean_absolute_difference_in_changes_between_members_as_percent_of_their_mean_size": 45.0}}}, {"quantity": "the largest rise on the whole way from the reactants to the products, any desorption included, in eV", "methods_and_checks": ["Plane-wave PAW DFT on slabs in the DFT code, with no zero-point terms. A learned potential proposed the structures, r²SCAN+rVV10 converged them, and any other method is a single point on those. This sort of step missed our check against measurements. Against 3 measured activation energies of hydrides' and HCl's sticking on Si(001) and Ge(001), with zero-point terms added and the lowest of our mechanisms for each, r²SCAN+rVV10 was off by 0.33 eV on average (98% of their mean size), and too low in each. On the same structures the error was 0.26 eV (77%) in HSE06-D3(BJ), 0.21 eV (62%) in rev-vdW-DF2, 0.19 eV (57%) in RPBE. An apparent activation energy of sticking is only a rough measure of the saddle's energy from the gas. RPBE has no dispersion term, so can put a state that dispersion binds, as it does a large adsorbed molecule, far too high. The methods' agreement is therefore also counted without it."], "members": [{"member": "at an atom of a step's edge and a top atom bonded to it (bare C and bare Si)", "note": "Its reaction energy is for the product in which GeH₃ goes to the Si atom and H to the C atom, and its other values are for a path on which GeH₃ goes to the C atom and H to the Si atom.", "r²SCAN+rVV10": 0.31, "HSE06-D3(BJ)": 0.23, "rev-vdW-DF2": 0.3, "RPBE": 0.39, "ωB97M-V": 0.31}, {"member": "at an atom of a step's edge and the lower terrace's nearest (bare C and bare Si)", "note": "Its own record lists a doubt. Its reaction energy is for the product in which GeH₃ goes to the Si atom and H to the C atom, and its other values are for a path on which GeH₃ goes to the C atom and H to the Si atom.", "r²SCAN+rVV10": 0.11, "HSE06-D3(BJ)": 0.07, "rev-vdW-DF2": 0.08, "RPBE": 0.42}, {"member": "at two neighbouring atoms of a step's edge (bare C and bare C)", "note": "Its own record lists a doubt. The program warned of one of its states in RPBE.", "r²SCAN+rVV10": 0.12, "HSE06-D3(BJ)": 0.08, "rev-vdW-DF2": 0.06, "RPBE": 0.35, "ωB97M-V": 0.21}], "agreement": {"margin": 0.03, "all methods but RPBE": {"on_each_member's_sign": {"agree": 3, "disagree": 0}, "on_each_pair's_order": {"agree": 2, "disagree": 0, "too_close_to_tell": 1}}, "all methods": {"on_each_member's_sign": {"agree": 3, "disagree": 0}, "on_each_pair's_order": {"agree": 1, "disagree": 0, "too_close_to_tell": 2}}, "HSE06-D3(BJ) against r²SCAN+rVV10": {"on_each_member's_sign": {"agree": 3, "disagree": 0}, "on_each_pair's_order": {"agree": 2, "disagree": 0, "too_close_to_tell": 1}, "mean_difference": -0.0533, "mean_absolute_difference_as_percent_of_the_mean_size": 29.6, "mean_absolute_difference_in_changes_between_members_as_percent_of_their_mean_size": 20.0}, "rev-vdW-DF2 against r²SCAN+rVV10": {"on_each_member's_sign": {"agree": 3, "disagree": 0}, "on_each_pair's_order": {"agree": 2, "disagree": 0, "too_close_to_tell": 1}, "mean_difference": -0.0333, "mean_absolute_difference_as_percent_of_the_mean_size": 18.5, "mean_absolute_difference_in_changes_between_members_as_percent_of_their_mean_size": 25.0}, "ωB97M-V against r²SCAN+rVV10": {"on_each_member's_sign": {"agree": 2, "disagree": 0}, "on_each_pair's_order": {"agree": 1, "disagree": 0}, "mean_difference": 0.045, "mean_absolute_difference_as_percent_of_the_mean_size": 20.9, "mean_absolute_difference_in_changes_between_members_as_percent_of_their_mean_size": 47.4}, "RPBE against r²SCAN+rVV10": {"on_each_member's_sign": {"agree": 3, "disagree": 0}, "on_each_pair's_order": {"agree": 1, "disagree": 0, "too_close_to_tell": 2}, "mean_difference": 0.207, "mean_absolute_difference_as_percent_of_the_mean_size": 114.8, "mean_absolute_difference_in_changes_between_members_as_percent_of_their_mean_size": 115.0}}}, {"quantity": "the saddle's energy from the gas, in eV", "methods_and_checks": ["Plane-wave PAW DFT on slabs in the DFT code, with no zero-point terms. A learned potential proposed the structures, r²SCAN+rVV10 converged them, and any other method is a single point on those. This sort of step missed our check against measurements. Against 3 measured activation energies of hydrides' and HCl's sticking on Si(001) and Ge(001), with zero-point terms added and the lowest of our mechanisms for each, r²SCAN+rVV10 was off by 0.33 eV on average (98% of their mean size), and too low in each. On the same structures the error was 0.26 eV (77%) in HSE06-D3(BJ), 0.21 eV (62%) in rev-vdW-DF2, 0.19 eV (57%) in RPBE. An apparent activation energy of sticking is only a rough measure of the saddle's energy from the gas. RPBE has no dispersion term, so can put a state that dispersion binds, as it does a large adsorbed molecule, far too high. The methods' agreement is therefore also counted without it."], "members": [{"member": "at an atom of a step's edge and a top atom bonded to it (bare C and bare Si)", "note": "Its reaction energy is for the product in which GeH₃ goes to the Si atom and H to the C atom, and its other values are for a path on which GeH₃ goes to the C atom and H to the Si atom.", "r²SCAN+rVV10": -0.19, "HSE06-D3(BJ)": -0.37, "rev-vdW-DF2": -0.15, "RPBE": 0.36, "ωB97M-V": -0.19}, {"member": "at an atom of a step's edge and the lower terrace's nearest (bare C and bare Si)", "note": "Its own record lists a doubt. Its reaction energy is for the product in which GeH₃ goes to the Si atom and H to the C atom, and its other values are for a path on which GeH₃ goes to the C atom and H to the Si atom.", "r²SCAN+rVV10": -0.11, "HSE06-D3(BJ)": -0.27, "rev-vdW-DF2": -0.14, "RPBE": 0.42}, {"member": "at two neighbouring atoms of a step's edge (bare C and bare C)", "note": "Only a part of the step has a saddle."}], "agreement": {"margin": 0.03, "all methods but RPBE": {"on_each_member's_sign": {"agree": 2, "disagree": 0}, "on_each_pair's_order": {"agree": 0, "disagree": 0, "too_close_to_tell": 1}}, "all methods": {"on_each_member's_sign": {"agree": 0, "disagree": 2}, "on_each_pair's_order": {"agree": 0, "disagree": 0, "too_close_to_tell": 1}}, "HSE06-D3(BJ) against r²SCAN+rVV10": {"on_each_member's_sign": {"agree": 2, "disagree": 0}, "on_each_pair's_order": {"agree": 1, "disagree": 0}, "mean_difference": -0.17, "mean_absolute_difference_as_percent_of_the_mean_size": 113.3, "mean_absolute_difference_in_changes_between_members_as_percent_of_their_mean_size": 25.0}, "rev-vdW-DF2 against r²SCAN+rVV10": {"on_each_member's_sign": {"agree": 2, "disagree": 0}, "on_each_pair's_order": {"agree": 0, "disagree": 0, "too_close_to_tell": 1}, "mean_difference": 0.005, "mean_absolute_difference_as_percent_of_the_mean_size": 23.3, "mean_absolute_difference_in_changes_between_members_as_percent_of_their_mean_size": 87.5}, "RPBE against r²SCAN+rVV10": {"on_each_member's_sign": {"agree": 0, "disagree": 2}, "on_each_pair's_order": {"agree": 1, "disagree": 0}, "mean_difference": 0.54, "mean_absolute_difference_as_percent_of_the_mean_size": 360.0, "mean_absolute_difference_in_changes_between_members_as_percent_of_their_mean_size": 25.0}}}, {"quantity": "the adsorption energy, in eV", "methods_and_checks": ["Plane-wave PAW DFT on slabs in the DFT code, with no zero-point terms. A learned potential proposed the structures, r²SCAN+rVV10 converged them, and any other method is a single point on those. This sort of step missed our check against measurements. Against 3 measured activation energies of hydrides' and HCl's sticking on Si(001) and Ge(001), with zero-point terms added and the lowest of our mechanisms for each, r²SCAN+rVV10 was off by 0.33 eV on average (98% of their mean size), and too low in each. On the same structures the error was 0.26 eV (77%) in HSE06-D3(BJ), 0.21 eV (62%) in rev-vdW-DF2, 0.19 eV (57%) in RPBE. An apparent activation energy of sticking is only a rough measure of the saddle's energy from the gas. RPBE has no dispersion term, so can put a state that dispersion binds, as it does a large adsorbed molecule, far too high. The methods' agreement is therefore also counted without it."], "members": [{"member": "at an atom of a step's edge and a top atom bonded to it (bare C and bare Si)", "note": "Its reaction energy is for the product in which GeH₃ goes to the Si atom and H to the C atom, and its other values are for a path on which GeH₃ goes to the C atom and H to the Si atom.", "r²SCAN+rVV10": -0.5, "HSE06-D3(BJ)": -0.6, "rev-vdW-DF2": -0.44, "RPBE": -0.03, "ωB97M-V": -0.5}, {"member": "at an atom of a step's edge and the lower terrace's nearest (bare C and bare Si)", "note": "Its own record lists a doubt. Its reaction energy is for the product in which GeH₃ goes to the Si atom and H to the C atom, and its other values are for a path on which GeH₃ goes to the C atom and H to the Si atom.", "r²SCAN+rVV10": -0.22, "HSE06-D3(BJ)": -0.34, "rev-vdW-DF2": -0.23, "RPBE": 0.14}, {"member": "at two neighbouring atoms of a step's edge (bare C and bare C)", "note": "Its own record lists a doubt.", "r²SCAN+rVV10": -0.22, "HSE06-D3(BJ)": -0.33, "rev-vdW-DF2": -0.22, "RPBE": 0.13, "ωB97M-V": -0.28}], "agreement": {"margin": 0.03, "all methods but RPBE": {"on_each_member's_sign": {"agree": 3, "disagree": 0}, "on_each_pair's_order": {"agree": 2, "disagree": 0, "too_close_to_tell": 1}}, "all methods": {"on_each_member's_sign": {"agree": 0, "disagree": 2, "too_close_to_tell": 1}, "on_each_pair's_order": {"agree": 2, "disagree": 0, "too_close_to_tell": 1}}, "HSE06-D3(BJ) against r²SCAN+rVV10": {"on_each_member's_sign": {"agree": 3, "disagree": 0}, "on_each_pair's_order": {"agree": 2, "disagree": 0, "too_close_to_tell": 1}, "mean_difference": -0.11, "mean_absolute_difference_as_percent_of_the_mean_size": 35.1, "mean_absolute_difference_in_changes_between_members_as_percent_of_their_mean_size": 7.1}, "rev-vdW-DF2 against r²SCAN+rVV10": {"on_each_member's_sign": {"agree": 3, "disagree": 0}, "on_each_pair's_order": {"agree": 2, "disagree": 0, "too_close_to_tell": 1}, "mean_difference": 0.0167, "mean_absolute_difference_as_percent_of_the_mean_size": 7.4, "mean_absolute_difference_in_changes_between_members_as_percent_of_their_mean_size": 25.0}, "ωB97M-V against r²SCAN+rVV10": {"on_each_member's_sign": {"agree": 2, "disagree": 0}, "on_each_pair's_order": {"agree": 1, "disagree": 0}, "mean_difference": -0.03, "mean_absolute_difference_as_percent_of_the_mean_size": 8.3, "mean_absolute_difference_in_changes_between_members_as_percent_of_their_mean_size": 21.4}, "RPBE against r²SCAN+rVV10": {"on_each_member's_sign": {"agree": 0, "disagree": 2, "too_close_to_tell": 1}, "on_each_pair's_order": {"agree": 2, "disagree": 0, "too_close_to_tell": 1}, "mean_difference": 0.393, "mean_absolute_difference_as_percent_of_the_mean_size": 125.5, "mean_absolute_difference_in_changes_between_members_as_percent_of_their_mean_size": 42.9}}}, {"quantity": "the reaction energy, in eV", "methods_and_checks": ["Plane-wave PAW DFT on slabs in the DFT code, with no zero-point terms. A learned potential proposed the structures, r²SCAN+rVV10 converged them, and any other method is a single point on those. This sort of step missed our check against measurements. Against 3 measured activation energies of hydrides' and HCl's sticking on Si(001) and Ge(001), with zero-point terms added and the lowest of our mechanisms for each, r²SCAN+rVV10 was off by 0.33 eV on average (98% of their mean size), and too low in each. On the same structures the error was 0.26 eV (77%) in HSE06-D3(BJ), 0.21 eV (62%) in rev-vdW-DF2, 0.19 eV (57%) in RPBE. An apparent activation energy of sticking is only a rough measure of the saddle's energy from the gas. RPBE has no dispersion term, so can put a state that dispersion binds, as it does a large adsorbed molecule, far too high. The methods' agreement is therefore also counted without it."], "members": [{"member": "at an atom of a step's edge and a top atom bonded to it (bare C and bare Si)", "note": "Its reaction energy is for the product in which GeH₃ goes to the Si atom and H to the C atom, and its other values are for a path on which GeH₃ goes to the C atom and H to the Si atom.", "r²SCAN+rVV10": -3.06, "HSE06-D3(BJ)": -3.26, "rev-vdW-DF2": -2.91, "RPBE": -2.42, "ωB97M-V": -3.14}, {"member": "at an atom of a step's edge and the lower terrace's nearest (bare C and bare Si)", "note": "Its own record lists a doubt. Its reaction energy is for the product in which GeH₃ goes to the Si atom and H to the C atom, and its other values are for a path on which GeH₃ goes to the C atom and H to the Si atom.", "r²SCAN+rVV10": -3.38, "HSE06-D3(BJ)": -3.83, "rev-vdW-DF2": -3.36, "RPBE": -2.57}, {"member": "at two neighbouring atoms of a step's edge (bare C and bare C)", "note": "Its own record lists a doubt.", "r²SCAN+rVV10": -3.59, "HSE06-D3(BJ)": -4.02, "rev-vdW-DF2": -3.68, "RPBE": -2.89, "ωB97M-V": -4.13}], "agreement": {"margin": 0.03, "all methods but RPBE": {"on_each_member's_sign": {"agree": 3, "disagree": 0}, "on_each_pair's_order": {"agree": 3, "disagree": 0}}, "all methods": {"on_each_member's_sign": {"agree": 3, "disagree": 0}, "on_each_pair's_order": {"agree": 3, "disagree": 0}}, "HSE06-D3(BJ) against r²SCAN+rVV10": {"on_each_member's_sign": {"agree": 3, "disagree": 0}, "on_each_pair's_order": {"agree": 3, "disagree": 0}, "mean_difference": -0.36, "mean_absolute_difference_as_percent_of_the_mean_size": 10.8, "mean_absolute_difference_in_changes_between_members_as_percent_of_their_mean_size": 47.2}, "rev-vdW-DF2 against r²SCAN+rVV10": {"on_each_member's_sign": {"agree": 3, "disagree": 0}, "on_each_pair's_order": {"agree": 3, "disagree": 0}, "mean_difference": 0.0267, "mean_absolute_difference_as_percent_of_the_mean_size": 2.6, "mean_absolute_difference_in_changes_between_members_as_percent_of_their_mean_size": 45.3}, "ωB97M-V against r²SCAN+rVV10": {"on_each_member's_sign": {"agree": 2, "disagree": 0}, "on_each_pair's_order": {"agree": 1, "disagree": 0}, "mean_difference": -0.31, "mean_absolute_difference_as_percent_of_the_mean_size": 9.3, "mean_absolute_difference_in_changes_between_members_as_percent_of_their_mean_size": 86.8}, "RPBE against r²SCAN+rVV10": {"on_each_member's_sign": {"agree": 3, "disagree": 0}, "on_each_pair's_order": {"agree": 3, "disagree": 0}, "mean_difference": 0.717, "mean_absolute_difference_as_percent_of_the_mean_size": 21.4, "mean_absolute_difference_in_changes_between_members_as_percent_of_their_mean_size": 32.1}}}]}